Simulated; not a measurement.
{"formula": "FeTi2(PO4)3", "space_group": "R-3c", "property": "surface energy and work function", "of": {"face": "(0 1 -1 2)", "termination": "half a plane of Fe, with O at 0.22 Å beneath it as cut"}, "method": {"name": "r²SCAN on a slab", "program": "dft", "known_error": "In our r²SCAN tests on four faces of Fe and Ni, work functions were 0.25 to 1.0 eV too low, and Fe's mean surface energy matched measurement; other magnets' are untested."}, "notes": ["The slab was started in the crystal's magnetic order, and no other was tried at the face.", "The surface stress is rough: in our test on one face of a metal, it went from 0.8 to 1.9 N/m with the mesh and the thickness.", "The moments are sizes, for each element's outermost atoms, however deep those lie. Each is within a sphere whose radius is about 0.4 of its atom's shortest bond, so a change in that bond at the face changes the value by that alone.", "The cut leaves half of one plane on each side, and a face that ends in a whole plane can have very different values.", "The cut breaks 8.3 Fe–O (2.14 to 2.20 Å) and 5.5 Ti–O (2.07 Å) bonds per nm², for the two new faces together.", "In r²SCAN+U (U = 2.5 eV on Fe and 1.4 eV on Ti) the crystal has a gap of 0.27 eV. Here it's relaxed and cut without the U, which our slabs keep only for closed shells, or for magnets with a clear gap. The slab's d or f electrons may still have settled in other orbitals than the crystal's, which isn't checked directly.", "The slab's atoms weren't shaken in DFT, so any distortion that orders the orbitals at the face may have been missed. In our tests with a U on six faces whose ions have a choice of orbitals, shaking lowered two surface energies, by 12 and 23%.", "The slab is bare and stoichiometric. A learned potential (PET-OMat) chose its cut and starting positions, from which r²SCAN relaxed it. A reconstruction may have been missed, and no other thickness was tried.", "The remaining notes are on the crystal's structure and ground state.", "r²SCAN can choose the wrong magnetic order, or give one to a crystal that really has none."], "caution": "The crystal's structure or ground state is in some doubt; see the notes after the results.", "structure": {"cell": {"a": 8.628, "c": 20.443}, "sites": [["Fe", "6b", 0, 0, 0], ["Ti", "12c", 0, 0, 0.1418], ["P", "18e", 0.2924, 0, 0.25], ["O", "36f", 0.0073, 0.1953, 0.3111], ["O", "36f", 0.0194, 0.1863, 0.9243]], "relaxed_in": "r²SCAN", "starting_structure": "a calculated one from the Materials Project", "slab": {"atoms": 72, "thickness_A": 12.1, "surface_cell": {"a": 8.4, "b": 8.63, "gamma": 90.0}}}, "values": {"surface_energy_J_per_m2": 0.69, "work_function_eV": 5.16, "tensile_surface_stress_averaged_over_directions_N_per_m": 0.5, "outer_atoms_move_out_from_slab_middle_A": {"Fe": -0.77}, "moment_within_spheres_of_topmost_atoms_μB": {"Fe": 3.14, "Ti": {"least": 0.1, "greatest": 0.51}}, "their_moment_within_spheres_in_the_crystal_μB": {"Fe": 3.46, "Ti": 0.33}}, "ground_state": {"method": "r²SCAN", "program": "dft", "energy_above_hull_meV_per_atom": 21, "magnetic_order": "ferrimagnetic", "kind_of_order_is_decided_in_this_method": false}, "notes_on_the_results": {"notes": ["Another cut of this face gives 0.67 J/m².", "The remaining notes are on the crystal's structure and ground state.", "The magnetic order is undecided, since the lowest states are too close to rank with confidence.", "A distortion to a lower symmetry strains the crystal by up to 0.5% and shifts atoms by up to 0.03 Å, which is averaged out in the structure that is given.", "Without a U, the gap in r²SCAN of a compound with moments on an open d shell can be several times too narrow."]}, "run_times": {"this_property": ["The learned potential PET-OMat, first guess at the structure, which DFT may not use (72 atoms): 29 s on 4 vCPUs (AMD EPYC).", "The learned potential PET-OMat, screening and relaxations of candidate slabs, 5 runs: from 10 s (at most 96 atoms) to 12 min (at most 198 atoms, 6 faces) on 16 vCPUs, summing to 26 min.", "r²SCAN relaxation in a fixed cell, 3 runs (spin-polarised, cell with vacuum): from 5.6 min (72 atoms, 25 k-points, 7 steps) to 20 min (144 atoms, 15 k-points, 10 steps) on 16 vCPUs (AMD EPYC), summing to 34 min.", "r²SCAN relaxation in a fixed cell, 2 runs (144 atoms, 15 k-points, spin-polarised, cell with vacuum): 22 min (14 steps) and 23 min (8 steps) on 32 vCPUs.", "r²SCAN single point (144 atoms, 35 k-points, spin-polarised, cell with vacuum): 9.0 min on 32 vCPUs (AMD EPYC).", "r²SCAN single point, 7 runs (spin-polarised): from 7.5 min (72 atoms, 294 k-points) to 28 min (144 atoms, 28 k-points, cell with vacuum) on 16 vCPUs (AMD EPYC), summing to 84 min.", "r²SCAN single point with band energies (144 atoms, 35 k-points, bands at 14 k-points, spin-polarised, cell with vacuum): 13 min on 32 vCPUs (AMD EPYC).", "r²SCAN single point with band energies (72 atoms, 49 k-points, bands at 20 k-points, spin-polarised, cell with vacuum): 7.0 min on 16 vCPUs (AMD EPYC).", "Together these used 76 vCPU-hours.", "These runs were for 5 cuts of its faces together."]}}